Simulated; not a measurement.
{"formula": "Sr2ZnWO6", "space_group": "I4/m", "property": "Bader charges", "method": {"name": "r²SCAN, with Bader's analysis of the density", "program": "our DFT code", "known_error": "In our tests on over 100 crystals, our DFT code's and VASP's mean charges of an element differed by 0.01 e in the median, and by about 0.3 e at most, in perchlorates, where our DFT code's match a calculation with all the electrons."}, "notes": ["A Bader charge is not an oxidation state: in a salt it's usually smaller, and in an alloy it also counts how the atoms share the space.", "Our own script averages the atoms' charges, and gives any maximum of the density on a bond between two like atoms of a non-metal or metalloid to those atoms.", "The values leave out spin–orbit coupling.", "The remaining notes are on the crystal's structure and ground state.", "In a wide-gap oxide of Ti, V, Nb, Ta, Mo or W, the gap in r²SCAN is typically 0 to 15% below the measured edge of absorption, by our tests."], "structure": {"cell": {"a": 5.575, "c": 8.031}, "sites": [["Sr", "4d", 0, 0.5, 0.25], ["Zn", "2a", 0, 0, 0], ["W", "2b", 0, 0, 0.5], ["O", "4e", 0, 0, 0.2608], ["O", "8h", 0.2187, 0.3024, 0]], "relaxed_in": "r²SCAN", "starting_structure": "a calculated one from the Materials Project"}, "values": {"mean_charges_e": {"Sr": 1.64, "Zn": 1.41, "W": 3.11, "O": -1.3}, "mean_basin_volumes_Å3": {"Sr": 15.8, "Zn": 8.4, "W": 8.4, "O": 12.7}}, "ground_state": {"method": "r²SCAN", "program": "our DFT code", "energy_above_hull_meV_per_atom": 0, "magnetic_order": "none"}, "run_times": {"this_property": ["Our DFT code, r²SCAN single point with Bader charges (10 atoms, 300 k-points): 12 s on 4 vCPUs (Intel Xeon)."]}}